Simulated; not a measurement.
{"formula": "BiSbF8", "space_group": "P2_1/m", "property": "Bader charges", "method": {"name": "r²SCAN+rVV10, with Bader's analysis of the density", "program": "our DFT code", "known_error": "In our tests on over 100 crystals, our DFT code's and VASP's mean charges of an element differed by 0.01 e in the median, and by about 0.3 e at most, in perchlorates, where our DFT code's match a calculation with all the electrons."}, "notes": ["Sites are numbered by element in the order of the structure's list, and are given only where an element's atoms differ by 0.05 e or more.", "A Bader charge is not an oxidation state: in a salt it's usually smaller, and in an alloy it also counts how the atoms share the space.", "Our own script averages the atoms' charges, and gives any maximum of the density on a bond between two like atoms of a non-metal or metalloid to those atoms.", "The values leave out spin–orbit coupling.", "The remaining notes are on the crystal's structure and ground state.", "Without spin–orbit coupling, the gap in r²SCAN+rVV10 of a compound of Pb, Bi or Po can be far wider than the real one, as it is in PbTe and Bi₂Te₃.", "With spin–orbit coupling a gap in r²SCAN+rVV10 is usually too narrow, so it needn't be nearer the real one than the gap without."], "values": {"mean_charges_e": {"Bi": 2.32, "Sb": 3.41, "F": -0.72}, "charges_of_unlike_sites_e": {"F1": -0.68, "F2": -0.71, "F3": -0.73, "F4": -0.73, "F5": -0.73, "F6": -0.71}, "mean_basin_volumes_Å3": {"Bi": 16.0, "Sb": 8.2, "F": 14.8}}, "structure": {"cell": {"a": 6.265, "b": 6.631, "c": 7.128, "beta": 105.08}, "sites": [["Bi", "2e", 0.0764, 0.25, 0.4198], ["Sb", "2e", 0.6901, 0.25, 0.8118], ["F", "2e", 0.446, 0.25, 0.9137], ["F", "2e", 0.506, 0.25, 0.5545], ["F", "2e", 0.8831, 0.25, 0.068], ["F", "2e", 0.9546, 0.25, 0.7208], ["F", "4f", 0.1954, 0.5309, 0.6088], ["F", "4f", 0.2868, 0.0341, 0.1986]], "relaxed_in": "r²SCAN+rVV10", "starting_structure": "a guess, made by putting other elements into another crystal's structure, and relaxing or resizing it with learned potentials"}, "ground_state": {"method": "r²SCAN+rVV10", "program": "our DFT code", "energy_above_hull_meV_per_atom": 0, "magnetic_order": "none"}, "notes_on_the_results": {"notes": ["The remaining notes are on the crystal's structure and ground state.", "The crystal's relaxation began in space group P-1 with 20 atoms in the primitive cell, and ended within 0.03 Å of the higher symmetry of space group P2_1/m.", "An estimate puts this formula's other structure higher. It rests on a stored DFT result in our DFT code's r²SCAN+D4, shifted by a fit to the scale of our DFT code's r²SCAN+rVV10. Only the shift depends on a structure that a learned potential relaxed."]}, "run_times": {"this_property": ["Our DFT code, r²SCAN+rVV10 single point with Bader charges (20 atoms, 144 k-points): 20 s on 16 vCPUs (AMD EPYC)."]}}